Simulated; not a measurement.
{"step": "Al(C2H5)2(EtCp)* → Al(C2H5)(EtCp)* + C2H5*", "abbreviations": {"EtCp": "ethylcyclopentadienyl, C7H9"}, "face": "CoAl(110)", "about": "Part of a network of reactions for the thermal atomic layer deposition of CoAl on itself. The slab was cut from the crystal at rev-vdW-DF2's lattice (a = 2.839 Å), and is 6.2 Å thick, with its lowest 50% of atoms held and Al and Co outermost. It's the face that NiAl and RhAl have lowest in rev-vdW-DF2, and its surface energy is 5% above that of CoAl's own lowest, (210), at the middle of the film's range of chemical potentials. In rev-vdW-DF2's tests of this slab with Cl, CO and an adatom, a finer k-mesh than the energies' moved an energy of adsorption by up to 0.02 eV (0.8%), a wider cell (where the site was the same) by 0.006 eV (0.3%), and more held layers by 0.04 eV (1.9%), where the percentages are of those energies' mean size. The clean slab has no moment in rev-vdW-DF2, but r²SCAN+rVV10 has a magnetic state that is 41 meV an atom lower, which isn't used.", "method": "Plane-wave PAW DFT in our DFT code. rev-vdW-DF2 made the structures and vibrations, from starts that learned potentials proposed, and r²SCAN+rVV10, optB88-vdW and RPBE are single points on those structures. optB88-vdW is close kin to rev-vdW-DF2, so their agreement shows little, and RPBE has no dispersion, so it binds large fragments too weakly. A star marks what is adsorbed. Each fragment is alone in its cell on a clean face, where a film that grows is crowded and rough. Energies are electronic, with no zero-point energy unless they say so. The slab is Al56Co56, with its lowest 56 atoms held, in a cell of 1.60 nm² by 25 Å, with a dipole correction. Its k-mesh is 2×2 shifted for structures and 2×2 shifted for energies, which are extrapolated from a Gaussian smearing of 0.2 eV. Each energy had a search for lower electronic states. rev-vdW-DF2's also tested for a magnet, and the other methods have spin only where it found one. Wavenumbers are with the slab held still, so by the reduced mass the stretch of a bond to one of its atoms is too low, by up to about half where that atom is much the lighter. Reactants and products are each at their lowest found, and apart, from runs that aren't among those timed here. Free molecules and solids were relaxed in rev-vdW-DF2 too, in cells and meshes of their own, and each method has one cutoff for them and the slab. Atoms count as bonded within 1.22 times the sum of their covalent radii plus 0.1 Å, and hollows of different stacking aren't told apart.", "search": "The learned potential PET-MAD began 18 scans and 40 guesses with the bonds half made, and refined the lowest, which it also tried at 24 other places. Another learned potential climbed from 32 copies of the lowest tops. DFT tried 1 of the lowest paths, and a lower one may exist. Moves between sites and conformers are taken to be faster than the step. One calculator jumped between all these structures, which is the likely cause of any warning on its trajectory's energy.", "known_errors": ["Against 15 barriers of small molecules on Ru, Rh, Ir and NiAl, derived from measurements (three are those of functionals that match molecular beams, one of them RPBE), the mean absolute error was 0.41 eV (46% of the mean size) in rev-vdW-DF2, 0.50 (55%) in r²SCAN+rVV10, 0.35 (39%) in optB88-vdW and 0.16 (18%) in RPBE. On average rev-vdW-DF2 put the 7 from the gas 0.56 eV (77%) too low, the 5 splittings on the surface 0.29 eV (31%) too low and the 3 recombinations 0.28 eV (22%) too high. In rev-vdW-DF2, 29 differences between them of over 0.2 eV (0.87 on average) were 58% off, and 86% had the right sign. So rev-vdW-DF2 missed our pass mark (0.2 eV and 25%, with differences under 50% off and 85% right in sign). RPBE met it. Trends between faces are barely tested. No measured case had a halogen, a precursor or a large ligand, or was on Mo or a silicide.", "In all 26 whole reactions that were checked against tabulated enthalpies (of metal halides, carbonyls and RuO₄), all four methods put the way from the gaseous precursor to the film too far uphill, by a mean 1.6 to 1.9 eV a molecule (47% to 57% of the mean size). Their spread doesn't show this error, and how it's shared among the steps is unknown.", "A random 162 steps were searched again on PET-MAD alone, about three times as hard and from another seed. In rev-vdW-DF2 its top was over 0.1 eV lower (about 14% of a typical barrier) in 24, and that much higher in 11. Only 10 of the lower ones were converged saddles that lead to the products, and those were at most 0.5 eV lower.", "As a test of the program alone, VASP made r²SCAN+rVV10 single points on the same structures for 1099 steps of smaller fragments without spin. Its barriers differed from our DFT code's by a mean 0.004 eV (0.6% of their mean size), and by at most 0.03."], "outcome": "The top is a saddle that was converged on DFT's forces, with a negative curvature along its mode. DFT relaxations from its two sides gave the structures before and after it. Those could stop at 0.05 eV/Å, so either may be a shelf and no true minimum.", "top_above_the_reactants_eV": {"rev-vdW-DF2": 0.02, "r²SCAN+rVV10": 0.03, "optB88-vdW": 0.05, "RPBE": 0.04, "range": "0.03 eV, of values near zero (0.03 eV without RPBE)"}, "top_above_the_free_molecule_eV": {"rev-vdW-DF2": -3.05, "r²SCAN+rVV10": -3.58, "optB88-vdW": -2.78, "RPBE": -0.53, "range": "3.05 eV, 123% of their mean size (0.80 eV without RPBE)", "signs": "agree"}, "reaction_energy_eV": {"rev-vdW-DF2": -0.4, "r²SCAN+rVV10": -0.5, "optB88-vdW": -0.3, "RPBE": -0.43, "range": "0.20 eV, 49% of their mean size (0.20 eV without RPBE)", "signs": "agree"}, "rates": {"about": "By transition-state theory, at kT/h over the highest in free energy of the top and the two sides, with no tunnelling, diffusion or count of equivalent paths. Where two fragments meet, a constant is per site, and is to be multiplied by both coverages. The adsorbate's atoms vibrate harmonically on a rigid slab, with imaginary modes and those under 50 cm⁻¹ raised to that, which understates the entropy of what is loosely bound.", "°C": [200, 300, 400], "forward": {"rev-vdW-DF2_zero_point_change_to_the_top_eV": -0.03, "rev-vdW-DF2_prefactor_over_the_top_at_300_°C_per_s": "2.8e+12", "log10_rate_constant_per_s": {"rev-vdW-DF2": [12.5, 12.5, 12.5], "r²SCAN+rVV10": [12.4, 12.4, 12.4], "optB88-vdW": [12.2, 12.3, 12.3], "RPBE": [12.3, 12.4, 12.4], "range": [0.3, 0.2, 0.2], "range_without_RPBE": [0.3, 0.2, 0.2]}}, "backward": {"rev-vdW-DF2_zero_point_change_to_the_top_eV": 0.06, "rev-vdW-DF2_prefactor_over_the_top_at_300_°C_per_s": "1.4e+12", "log10_rate_constant_per_s": {"rev-vdW-DF2": [7.0, 7.9, 8.5], "r²SCAN+rVV10": [5.8, 6.9, 7.7], "optB88-vdW": [7.8, 8.5, 9.1], "RPBE": [6.5, 7.5, 8.2], "range": [2.0, 1.6, 1.4], "range_without_RPBE": [2.0, 1.6, 1.4]}}, "from_the_gas": {"about": "Of an ideal gas that is trapped at every collision, and then either leaves or takes this step, on 15 sites a nm².", "collisions_per_site_and_s_at_10_Pa": [6000.0, 5500.0, 5100.0], "log10_chance_per_collision": {"rev-vdW-DF2": [0.0, 0.0, 0.0], "r²SCAN+rVV10": [0.0, 0.0, 0.0], "optB88-vdW": [0.0, 0.0, 0.0], "RPBE": [-2.9, -3.9, -4.6], "range": [2.9, 3.9, 4.6], "range_without_RPBE": [0.0, 0.0, 0.0]}}}, "in_rev-vdW-DF2": {"apart": {"Al(C2H5)2(EtCp)*": "Al to 2 Al and 2 Co; C to 1 Co (×3); C to 1 Al and 1 Co (×2); C to 1 Al", "Al(C2H5)(EtCp)*": "Al to 2 Al and 2 Co; C to 1 Co (×2); C to 1 Al and 1 Co (×2); C to 1 Al", "C2H5*": "C to 1 Al and 2 Co"}, "along_the_path": {"before": {"eV_against_the_top_on_the_structures_mesh": -0.03, "parting_Al1–C9_Å": 2.25, "bonded": "Al to 2 Al and 2 Co; C to 1 Co (×3); C to 1 Al and 1 Co (×2); C to 1 Al"}, "top": {"eV_against_the_top_on_the_structures_mesh": 0.0, "parting_Al1–C9_Å": 2.51, "bonded": "Al to 2 Al and 2 Co; C to 1 Co (×3); C to 1 Al and 1 Co (×2); C to 1 Al"}, "after": {"eV_against_the_top_on_the_structures_mesh": -0.16, "parting_Al1–C9_Å": 3.13, "bonded": "Al to 2 Al and 2 Co; C to 1 Al and 2 Co; H to 1 Co; C to 1 Co (×2); C to 1 Al and 1 Co (×2); C to 1 Al"}}, "at_the_top": {"bonds_to_the_slab_Å": {"Al1–Co(s)": [2.4, 2.48], "Al1–Al(s)": [2.55, 2.97], "C9–Co(s)": [2.11], "C23–Co(s)": [2.09], "C24–Co(s)": [2.1], "C24–Al(s)": [2.42], "C26–Co(s)": [2.07], "C26–Al(s)": [2.48], "C28–Co(s)": [2.07], "C30–Al(s)": [2.25]}, "own_bonds_Å": {"Al1–C2": 1.98, "C2–C5": 1.54, "Al1–C9": 2.51, "C9–C12": 1.54, "C16–C20": 1.53, "C20–C23": 1.52, "C23–C24": 1.45, "C24–C26": 1.5, "C26–C28": 1.45, "Al1–C30": 2.22, "C23–C30": 1.53, "C28–C30": 1.52}, "bader_charge_e": -0.67, "bader_charges_e": {"Al1": 1.92, "C2": -0.64, "C5": 0.03, "C9": -0.36, "C12": 0.0, "C16": 0.02, "C20": 0.06, "C23": -0.15, "C24": -0.29, "C26": -0.25, "C28": -0.2, "C30": -0.7}, "work_function_eV": {"clean": 5.01, "with_it": 4.26}, "d_band_centre_of_the_bonded_atoms_when_clean_eV": -0.72, "largest_move_of_a_slab_atom_Å": 0.23, "wavenumbers_cm-1": "87i 55 71 85 96 100 118 125 160 169 185 193 204 205 223 232 237 243 263 294 331 366 380 407 437 542 564 576 597 608 637 720 765 807 841 851 886 901 910 927 935 939 946 949 954 961 974 1015 1026 1033 1096 1153 1159 1163 1168 1178 1215 1239 1258 1289 1296 1329 1354 1361 1368 1369 1390 1415 1423 1434 1443 1444 1448 1453 2588 2820 2879 2889 2904 2914 2918 2935 2941 2944 2947 2969 2975 2994 2999 3011 3013 3025 3036", "structure_Å": "Al1 0.00 0.00 1.81; C2 0.08 0.92 3.57; H3 -0.45 0.34 4.34; H4 -0.47 1.88 3.48; C5 1.53 1.20 4.00; H6 1.57 1.76 4.95; H7 2.07 1.79 3.25; H8 2.10 0.27 4.16; C9 -2.29 -1.01 1.95; H10 -1.53 -1.47 2.63; H11 -2.99 -1.89 1.86; C12 -3.05 0.05 2.78; H13 -4.05 0.26 2.36; H14 -3.21 -0.30 3.81; H15 -2.54 1.02 2.82; C16 -0.19 -3.74 4.29; H17 -0.96 -4.29 4.85; H18 -0.24 -2.69 4.60; H19 0.79 -4.14 4.59; C20 -0.41 -3.91 2.78; H21 -0.50 -4.99 2.54; H22 -1.40 -3.49 2.52; C23 0.71 -3.33 1.94; C24 1.92 -4.13 1.80; H25 1.98 -5.11 2.29; C26 3.11 -3.23 1.80; H27 4.03 -3.55 2.30; C28 2.63 -1.87 1.87; H29 3.24 -1.11 2.37; C30 1.14 -1.88 2.15; H31 0.97 -1.59 3.21; Al(s) 0.88 -1.50 -0.05; Al(s) -1.44 1.80 -0.06; Co(s) -1.55 -0.68 0.01; Co(s) 0.87 0.98 -0.20; Co(s) 0.92 -3.98 -0.04; Al(s) 3.24 -4.84 -0.09; Co(s) 3.20 -2.34 -0.07"}}, "notes": ["Whatever has over nine atoms other than H is in a wider cell than the rest. Each energy is taken against its own cell's clean slab.", "No barrier was sought between the gas and its adsorbed state."], "doubts": ["Some of these results are doubtful; see the notes after them."], "notes_on_the_results": {"doubts": ["Al(C2H5)2(EtCp)* has a ring that lies on the slab, and holds its Al by only one carbon, so it's well on the way to splitting.", "Al(C2H5)(EtCp)* had the program's warning on its electronic state: unconfirmed nonmagnetic state.", "Al(C2H5)(EtCp)* has a ring that lies on the slab, and holds its Al by only one carbon, so it's well on the way to splitting."]}, "run_times": ["a search for a fragment's poses with the learned potential PET-MAD (143 atoms): 1,506 s on 16 vCPUs (AMD EPYC).", "a search for a step's saddles with the learned potential PET-MAD (143 atoms): 3,175 s on 16 vCPUs (Intel Xeon).", "rev-vdW-DF2 search for a saddle and its ends in our DFT code, with the learned potential PET-MAD choosing the steps (143 atoms): 578 s on 16 vCPUs (AMD EPYC).", "rev-vdW-DF2 relaxation of a slab in our DFT code (112 atoms): 90 s on 16 vCPUs (AMD EPYC).", "rev-vdW-DF2 single point on a slab in our DFT code, with a search for lower electronic states, 3 runs (112 to 143 atoms): 39 to 1,316 s each on 16 vCPUs (AMD EPYC).", "r²SCAN+rVV10 single point on a slab in our DFT code, with a search for lower electronic states, 2 runs (112 to 143 atoms): 229 to 261 s each on 16 vCPUs (AMD EPYC).", "optB88-vdW single point on a slab in our DFT code, with a search for lower electronic states, 2 runs (112 to 143 atoms): 48 to 59 s each on 16 vCPUs (AMD EPYC).", "RPBE single point on a slab in our DFT code, with a search for lower electronic states, 2 runs (112 to 143 atoms): 37 to 47 s each on 16 vCPUs (AMD EPYC).", "searches for saddles and their ends with a learned potential, and not DFT (143 atoms): 38 s on one shared H100.", "rev-vdW-DF2 force constants of an adsorbate by finite differences in our DFT code, 6 runs (143 atoms): 713 to 2,377 s each on 16 vCPUs (AMD EPYC, Intel Xeon)."]}